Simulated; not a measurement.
{"formula": "Rb2U2SnSe6", "space_group": "C2/m", "property": "relaxed structure and formation energy", "method": {"name": "r²SCAN+rVV10", "program": "dft", "known_error": "On compounds of Pa to Cm in our tests, with or without rVV10, it missed over 50 measured formation enthalpies by 0.07 to 0.08 eV per atom and 147 volumes by 2.2% on average. Its competing phases and elements may have used any of our builds. Put on one zero, their energies agreed within 0.13 meV per atom in nine of ten, but about one magnetic run in fifty ended in another state."}, "notes": ["A learned potential took the relaxation's first steps, and DFT finished it. No distortion of lower symmetry was looked for, except any that an order of spins or orbitals brings, so the crystal may be unstable against one.", "The values with spin–orbit coupling rest on a further run, with no atom moved and the spins started along c. All the others leave it out. With Pa to Cm we haven't tested the coupling's effect on the formation energy against measurement, and it can differ much between functionals and between programs.", "The hull is built from a list of measured and predicted phases of these elements, in the same method. Most of those were relaxed by a learned potential and then loosely by DFT, which in a few left the potential's cell as it was.", "In our tests the cohesive energies of Th to Cm missed by up to 1 eV per atom.", "A label such as Se1 counts that element's sites, in the structure's order.", "The formation energy is relative to bcc Rb, α-U, grey Sn and trigonal Se.", "Our list of phases has no other structure of this formula, so none was compared.", "A partly filled 5f shell has several states in r²SCAN, and a calculation can end in one that is up to 0.1 eV per atom above the lowest, with another gap and another ranking of the magnetic orders.", "The moments on uranium are the spins alone, without the orbital moment, which opposes the spin and is usually as large or larger. The real moments on uranium, and their order, may be quite different, or they may vanish.", "Uranium has no stable isotope, so this crystal is radioactive.", "Its two gaps alone don't show whether spin–orbit coupling has inverted the bands.", "r²SCAN+rVV10 can give a metal moments that are too large, or that the real one lacks, and can choose the wrong order."], "caution": "Some of these results are doubtful; see the notes after them.", "values": {"formation_energy_eV_per_atom": -1.372, "energy_above_hull_meV_per_atom": 1, "cohesive_energy_eV_per_atom": 4.4, "band_gap_eV": 0.0, "states_at_fermi_level_per_eV_per_atom": 0.21, "unenhanced_sommerfeld_coefficient_mJ_per_K2_per_mol_of_atoms": 0.49, "density_g_per_cm3": 5.56, "volume_Å3_per_atom": 33.66, "magnetic_order": "ferromagnetic", "kind_of_order_is_decided_in_this_method": false, "net_moment_μB_per_formula_unit": 4.0, "formation_energy_with_spin_orbit_eV_per_atom": -1.38, "band_gap_with_spin_orbit_eV": 0.12, "dimensions_of_bonding": 3, "is_polar": false, "nearest_neighbours_Å": {"U–Se": 2.84, "Sn–Se": 3.01, "Rb–Se": 3.44}, "neighbours": {"Rb": "6 Se (4 at 3.44 and 2 at 3.46 Å) [RbSe₆ octahedron, angles 73 to 109°]", "U": "6 Se at 2.84 Å [USe₆ octahedron, angles 84 to 93°]", "Sn": "6 Se at 3.01 Å [SnSe₆ octahedron, angles 84 to 96°]", "Se1": "2 U at 2.84 Å, 1 Sn at 3.01 Å and 2 Rb at 3.46 Å", "Se2": "2 U at 2.84 Å, 1 Sn at 3.01 Å and 2 Rb at 3.44 Å"}, "lowest_mixture_of_other_formulas": [{"formula": "Rb2U2Se5", "space_group": "Cmce", "share_of_atoms": 0.818, "formation_energy_eV_per_atom": -1.573, "structure_is_from": "Alexandria"}, {"formula": "SnSe", "space_group": "Pnma", "share_of_atoms": 0.182, "formation_energy_eV_per_atom": -0.478, "structure_is_from": "the Materials Project"}], "energy_above_that_mixture_meV_per_atom": 1}, "structure": {"cell": {"a": 7.323, "b": 12.722, "c": 8.271, "beta": 106.04}, "sites": [["Rb", "4g", 0, 0.159, 0], ["U", "4h", 0, 0.3339, 0.5], ["Sn", "2c", 0, 0, 0.5], ["Se", "4i", 0.2906, 0, 0.3039], ["Se", "8j", 0.2357, 0.1758, 0.6949]], "relaxed_in": "r²SCAN+rVV10", "before_relaxation": {"source": "a calculated one from the Alexandria database", "space_group": "C2/m", "cell": {"a": 7.373, "b": 12.851, "c": 8.408, "beta": 105.92}, "sites": [["Rb", "4g", 0, 0.1602, 0], ["U", "4h", 0, 0.3341, 0.5], ["Sn", "2c", 0, 0, 0.5], ["Se", "4i", 0.2926, 0, 0.3079], ["Se", "8j", 0.2346, 0.1766, 0.6903]]}}, "notes_on_the_results": {"notes": ["The states at the Fermi level are averaged over about 0.1 eV. Its bands overlap so little that this average may be what gives it most of them, so they and the Sommerfeld coefficient are only rough.", "Through its 6 Se, U shares edges with 3 U and 3 Sn. Through its 6 Se, Sn shares edges with 6 U. That count leaves out Rb.", "The relaxed crystal is itself among the listed phases, one from Alexandria.", "The magnetic order is undecided, since the lowest states are too close to rank with confidence.", "Any gap is under 0.05 eV, as the valence and conduction bands touch or nearly do. r²SCAN puts the filled 5f levels of uranium too high and the empty ones too low, which can close a gap, and then makes its magnetic order unreliable."]}, "run_times": {"relaxation_and_ground_state": ["The learned potential PET-OMat, first guess at the structure, which DFT may not use (11 atoms): 8 s on 4 vCPUs (AMD EPYC).", "r²SCAN+rVV10 single point (11 atoms, 30 k-points, spin-polarised): 1.7 min on 4 vCPUs (Intel Xeon).", "r²SCAN+rVV10 relaxation, 2 runs (11 atoms, spin-polarised): 2.0 min (60 k-points, 6 steps) and 4.1 min (108 k-points, 4 steps) on 16 vCPUs.", "r²SCAN+rVV10 single point, 21 runs: from 11 s (11 atoms, 100 k-points, light settings) to 1.9 min (44 atoms, 40 k-points, spin-polarised, light settings) on 16 vCPUs (Intel Xeon), summing to 17 min.", "r²SCAN+rVV10 single point with band energies, 5 runs (11 atoms, 240 k-points, spin-polarised): from 36 s (bands at 17 k-points) to 1.7 min (bands at 32 k-points) on 16 vCPUs, summing to 5.4 min.", "r²SCAN+rVV10 single point with density of states (11 atoms, 4×4×4 k-mesh, 8×8×8 k-mesh for the density of states, spin-polarised): 60 s on 16 vCPUs (Intel Xeon).", "r²SCAN+rVV10+SOC single point with density of states (11 atoms, 4×4×4 k-mesh, 8×8×8 k-mesh for the density of states): 13 min on 16 vCPUs (Intel Xeon).", "r²SCAN+rVV10+SOC single point with band energies, 2 runs (11 atoms, 4×4×4 k-mesh): 27 s (bands at 16 k-points) and 70 s (with a search for the band edges over many further k-points) on 16 vCPUs.", "Together these used 12 vCPU-hours."]}}